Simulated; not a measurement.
{"formula": "CrTaO4", "space_group": "I4_1md", "property": "effective masses", "method": {"name": "r²SCAN+U without spin–orbit coupling or phonons, as the bare bands' conductivity masses, averaged over each edge's carriers at 300 K", "program": "The DFT code and BoltzTraP2 26.3.1"}, "notes": ["A carrier's mass is the harmonic mean over directions.", "The distance to the next band is the least at one k-point, among the states within 0.1 eV of the edge.", "The masses are averaged over magnetic domains.", "The moments are held in their order, which a real crystal may have lost at 300 K. Another order, even of nearly the same energy, can halve or double a heavy mass.", "These masses can depend strongly on the U, and with the same U two codes differed by a quarter in one of our tests. Real carriers in such a crystal may hop as small polarons, which are left out.", "The remaining notes are on the crystal's structure and ground state.", "In our tests on oxides, the gap in r²SCAN with a U missed measured ones by 0.5 eV on average, and was about as often too wide as too narrow.", "r²SCAN+U can choose the wrong magnetic order, or give one to a crystal that really has none."], "caution": "Some of these results are doubtful; see the notes after them.", "values": {"electron_mass_mₑ": 2.9, "electron_masses_by_direction_mₑ": {"in the ab plane": 2.8, "along c": 3.0}, "electron_density_of_states_mass_mₑ": 4.0, "effective_density_of_conduction_states_at_300_K_per_cm3": 2e+20, "distance_to_the_next_conduction_band_of_its_spin_eV": 0.05, "hole_mass_mₑ": 6.5, "hole_masses_by_direction_mₑ": {"in the ab plane": 5.9, "along c": 8.0}, "hole_density_of_states_mass_mₑ": 7.2, "effective_density_of_valence_states_at_300_K_per_cm3": 4.8e+20, "distance_to_the_next_valence_band_of_its_spin_eV": 0.08}, "structure": {"cell": {"a": 6.583, "c": 6.034}, "sites": [["Cr", "4a", 0, 0, 0], ["Ta", "4a", 0, 0, 0.4897], ["O", "8b", 0, 0.1958, 0.7503], ["O", "8b", 0, 0.1982, 0.2559]], "relaxed_in": "r²SCAN+U (U = 1 eV on Cr)", "starting_structure": "a calculated one from the Materials Project"}, "ground_state": {"method": "r²SCAN+U", "program": "dft", "energy_above_hull_meV_per_atom": 0, "magnetic_order": "antiferromagnetic"}, "notes_on_the_results": {"notes": ["The magnetic cell is twice as large as the crystal's primitive cell. That folds the bands, so the next band can be the same one, brought from another wavevector.", "The remaining notes are on the crystal's structure and ground state.", "Only estimates put some other structures of this formula higher, so one may still be lower. They rest partly on a stored DFT result in the DFT code's r²SCAN+U+rVV10, shifted by a fit to the scale of the DFT code's r²SCAN+U, and partly on a structure that a learned potential relaxed, and DFT didn't."], "on_the_method": {"known_error": "We have no test on magnets or on bands as narrow as its holes', whose masses depend strongly on the functional and the U, and whose real carriers often hop as small polarons."}}, "run_times": {"this_property": ["r²SCAN+U single point with band energies, 6 runs (24 atoms, 180 k-points, spin-polarised): from 24 s (bands at 2 k-points) to 3.1 min (bands at 277 k-points) on 16 vCPUs (AMD EPYC), summing to 11 min.", "BoltzTraP2, band interpolation and Boltzmann transport (24 atoms, 14 bands, 560 irreducible k-points): 9 s on 4 vCPUs (Intel Xeon).", "Together these used 3.0 vCPU-hours."]}}